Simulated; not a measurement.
{"formula": "RuOF", "space_group": "P4_12_12", "property": "relaxed structure and formation energy", "method": {"name": "r²SCAN", "program": "dft", "known_error": "On oxides and halides in our tests, it missed measured formation enthalpies by 0.07 eV per atom and volumes by 1% on average. Its competing phases and elements may have used any of our builds. Put on one zero, their energies agreed within 0.13 meV per atom in nine of ten, but about one magnetic run in fifty ended in another state."}, "notes": ["A learned potential took the relaxation's first steps, and DFT finished it. No distortion of lower symmetry was looked for, except any that an order of spins or orbitals brings, so the crystal may be unstable against one.", "The hull is built from a list of measured and predicted phases of these elements, in the same method. Most of those were relaxed by a learned potential and then loosely by DFT, which in a few left the potential's cell as it was.", "In our tests the cohesive energies of 22 transition metals missed by 0.4 eV per atom on average, and a compound carries its elements' errors in proportion.", "The formation energy is relative to hcp Ru, O₂ molecules and F₂ molecules.", "Our list of phases has no other structure of this formula, so none was compared."], "caution": "Some of these results are doubtful; see the notes after them.", "values": {"formation_energy_eV_per_atom": -1.343, "energy_above_hull_meV_per_atom": 118, "cohesive_energy_eV_per_atom": 4.68, "band_gap_eV": 0.0, "states_at_fermi_level_per_eV_per_atom": 0.02, "unenhanced_sommerfeld_coefficient_mJ_per_K2_per_mol_of_atoms": 0.06, "density_g_per_cm3": 6.64, "volume_Å3_per_atom": 11.35, "magnetic_order": "none", "dimensions_of_bonding": 3, "is_polar": false, "nearest_neighbours_Å": {"Ru–O": 1.91, "Ru–F": 2.1}, "neighbours": {"Ru": "3 O (1 at 1.91 and 2 at 1.98 Å) and 3 F (2 at 2.10 and 1 at 2.12 Å) [RuO₃F₃ octahedron, angles 77 to 102°]", "O": "3 Ru (1 at 1.91 and 2 at 1.98 Å)", "F": "3 Ru (2 at 2.10 and 1 at 2.12 Å)"}, "shortest_distances_of_other_pairs_Å": {"Ru–Ru": 3.18}, "lowest_mixture_of_other_formulas": [{"formula": "Ru2O2F3", "space_group": "C2/c", "share_of_atoms": 0.778, "formation_energy_eV_per_atom": -1.622, "structure_is_by_analogy": true}, {"formula": "RuO2", "space_group": "P4_2/mnm", "share_of_atoms": 0.167, "formation_energy_eV_per_atom": -1.193, "structure_is_from": "the Materials Project"}, {"formula": "Ru", "share_of_atoms": 0.056}], "energy_above_that_mixture_meV_per_atom": 118}, "structure": {"cell": {"a": 4.648, "c": 6.301}, "sites": [["Ru", "4a", 0.0302, 0.0302, 0], ["O", "4a", 0.3208, 0.3208, 0], ["F", "4a", 0.708, 0.708, 0]], "relaxed_in": "r²SCAN", "before_relaxation": {"source": "a calculated one from the Open Quantum Materials Database", "space_group": "P4_12_12", "cell": {"a": 4.667, "c": 6.29}, "sites": [["Ru", "4a", 0.0301, 0.0301, 0], ["O", "4a", 0.3204, 0.3204, 0], ["F", "4a", 0.7093, 0.7093, 0]]}}, "notes_on_the_results": {"notes": ["The states at the Fermi level are averaged over about 0.1 eV. Its bands overlap so little that this average may be what gives it most of them, so they and the Sommerfeld coefficient are only rough.", "Through its 3 O and 3 F, Ru shares edges with 2 Ru, and corners with 8 Ru (Ru–O/F–Ru 127 to 131°).", "No lower state came from starting with parallel or opposed spins.", "It has no gap, as the valence and conduction bands overlap, by at least 0.04 eV.", "Its bands, in r²SCAN, touch or overlap only slightly, and that functional can close a real gap."]}, "run_times": {"relaxation_and_ground_state": ["The learned potential PET-MAD, first guess at the structure, which DFT may not use (12 atoms): 12 s on 4 vCPUs (AMD EPYC).", "r²SCAN single point, 7 runs (12 atoms): from 11 s (192 k-points, light settings) to 36 s (192 k-points, spin-polarised, light settings) on 4 vCPUs (Intel Xeon), summing to 2.3 min.", "r²SCAN single point, 4 runs (spin-polarised, light settings): from 6 s (24 atoms, 96 k-points) to 16 s (24 atoms, 128 k-points) on 16 vCPUs (AMD EPYC), summing to 38 s.", "r²SCAN relaxation (12 atoms, 256 k-points, 5 steps): 6 s on 16 vCPUs (AMD EPYC).", "r²SCAN single point with band energies, 3 runs (12 atoms, 245 k-points): from 11 s (bands at 6 k-points) to 24 s (bands at 91 k-points) on 4 vCPUs (Intel Xeon), summing to 53 s.", "r²SCAN single point with band energies (12 atoms, 245 k-points, bands at 482 k-points): 10 s on 16 vCPUs (AMD EPYC).", "Together these used 28 vCPU-minutes."]}}